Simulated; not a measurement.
{"formula": "TlCo2CrCl8", "space_group": "R-3", "property": "effective masses", "method": {"name": "r²SCAN+U+rVV10 without spin–orbit coupling or phonons, as the bare bands' conductivity masses, averaged over each edge's carriers at 300 K", "program": "The DFT code and BoltzTraP2 26.3.1"}, "notes": ["A carrier's mass is the harmonic mean over directions.", "The distance to the next band is the least at one k-point, among the states within 0.1 eV of the edge.", "A density-of-states mass is that of one band with both spins which would hold as many carriers.", "The moments are held in their order, which a real crystal may have lost at 300 K. Another order, even of nearly the same energy, can halve or double a heavy mass.", "These masses can depend strongly on the U, and with the same U two codes differed by a quarter in one of our tests. Real carriers in such a crystal may hop as small polarons, which are left out.", "Coordinates of k are in the reciprocal axes of the conventional cell.", "The remaining notes are on the crystal's structure and ground state.", "In our tests on five chlorides and bromides, the gap in r²SCAN with a U was up to 1.5 eV too narrow.", "r²SCAN+U+rVV10 can choose the wrong magnetic order, or give one to a crystal that really has none."], "caution": "Some of these results are doubtful; see the notes after them.", "structure": {"cell": {"a": 6.083, "c": 26.292}, "sites": [["Tl", "3a", 0, 0, 0], ["Co", "6c", 0, 0, 0.2431], ["Cr", "3b", 0, 0, 0.5], ["Cl", "6c", 0, 0, 0.327], ["Cl", "18f", 0.0264, 0.3273, 0.552]], "relaxed_in": "r²SCAN+U+rVV10 (U = 2.3 eV on Co and 1 eV on Cr)", "starting_structure": "a calculated one from the Alexandria database"}, "values": {"electron_mass_mₑ": 4.2, "electron_masses_by_direction_mₑ": {"in the ab plane": 6.1, "along c": 2.6}, "electron_density_of_states_mass_mₑ": 4.4, "effective_density_of_conduction_states_at_300_K_per_cm3": 2.3e+20, "conduction_bottom_at": "zone-boundary point k = (0.5, 0, 0.5)", "distance_to_the_next_conduction_band_of_its_spin_eV": 0.04, "distance_to_the_conduction_bottom_of_the_other_spin_eV": 1.29, "hole_mass_mₑ": 6.9, "hole_masses_by_direction_mₑ": {"in the ab plane": 5.2, "along c": 20}, "hole_density_of_states_mass_mₑ": 11, "effective_density_of_valence_states_at_300_K_per_cm3": 9.3e+20, "valence_top_at": "near k = (0.57, −0.29, 1.25)", "distance_to_the_next_valence_band_of_its_spin_eV": 0.0, "distance_to_the_valence_top_of_the_other_spin_eV": 0.09}, "ground_state": {"method": "r²SCAN+U+rVV10", "program": "dft", "energy_above_hull_meV_per_atom": 79, "magnetic_order": "ferrimagnetic", "kind_of_order_is_decided_in_this_method": false}, "notes_on_the_results": {"notes": ["HSE06 puts the valence top near k = (0.27, 0.1, 1.47), so the holes' masses may differ from these.", "The remaining notes are on the crystal's structure and ground state.", "The magnetic order is undecided, since the lowest states are too close to rank with confidence.", "The gap depends on the order: in r²SCAN+U+rVV10 and on the same k-points, another state, with opposed spins and no net moment, has a gap that is 0.09 eV wider."], "on_the_method": {"known_error": "We have no test on magnets or on bands as narrow as its electrons' and holes', whose masses depend strongly on the functional and the U, and whose real carriers often hop as small polarons."}}, "run_times": {"this_property": ["r²SCAN+U+rVV10 single point with band energies, 7 runs (12 atoms, 196 k-points, spin-polarised): from 7 s (bands at 40 k-points) to 51 s (bands at 320 k-points) on 16 vCPUs, summing to 3.0 min.", "BoltzTraP2, band interpolation and Boltzmann transport (12 atoms, 9 bands, 581 irreducible k-points): 26 s on 4 vCPUs (AMD EPYC).", "Together these used 49 vCPU-minutes."]}}